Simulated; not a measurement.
{"formula": "MnCrTi(PO4)3", "space_group": "R3c", "property": "relaxed structure and formation energy", "method": {"name": "r²SCAN+U (U = 1.7 eV on Mn, 1 eV on Cr and 1.4 eV on Ti)", "program": "dft", "known_error": "On oxides and halides with a U in our tests, it missed measured formation enthalpies by 0.03 eV per atom and volumes by 1% on average. Its competing phases and elements may have used one too. Put on one zero, their energies agreed within 0.13 meV per atom in nine of ten, but about one magnetic run in fifty ended in another state."}, "notes": ["A learned potential took the relaxation's first steps, and DFT finished it. No distortion of lower symmetry was looked for, except any that an order of spins or orbitals brings, so the crystal may be unstable against one.", "The hull is built from a list of measured and predicted phases of these elements, in the same method. Most of those were relaxed by a learned potential and then loosely by DFT, which in a few left the potential's cell as it was.", "The energies of the metals with a U, and of O₂, F₂ and Cl₂, each have a shift that is fitted to measured formation enthalpies.", "A label such as O1 counts that element's sites, in the structure's order.", "The formation energy is relative to Mn's fitted energy, Cr's fitted energy, Ti's fitted energy, black P (measured enthalpies usually start from red P or else from white P, which lies higher) and O₂'s fitted energy.", "Our list of phases has no other structure of this formula, so none was compared.", "The relaxed crystal is itself among the listed phases, one from the Materials Project.", "In our tests on oxides, the gap in r²SCAN with a U missed measured ones by 0.5 eV on average, and was about as often too wide as too narrow.", "r²SCAN+U can choose the wrong magnetic order, or give one to a crystal that really has none."], "caution": "Some of these results are doubtful; see the notes after them.", "values": {"formation_energy_eV_per_atom": -2.629, "energy_above_hull_meV_per_atom": 0, "band_gap_eV": 2.47, "gap_is_direct": true, "least_direct_gap_eV": 2.47, "density_g_per_cm3": 3.32, "volume_Å3_per_atom": 12.21, "magnetic_order": "ferrimagnetic", "kind_of_order_is_decided_in_this_method": false, "net_moment_μB_per_formula_unit": 2.0, "dimensions_of_bonding": 3, "is_polar": true, "nearest_neighbours_Å": {"P–O": 1.5, "Ti–O": 1.87, "Cr–O": 1.93, "Mn–O": 2.21}, "neighbours": {"Mn": "6 O (3 at 2.21 and 3 at 2.25 Å)", "Cr": "6 O (3 at 1.93 and 3 at 2.00 Å) [CrO₆ octahedron, angles 81 to 96°]", "Ti": "6 O (3 at 1.87 and 3 at 2.04 Å) [TiO₆ octahedron, angles 79 to 96°]", "P": "4 O (1 at 1.50, 2 at 1.54 and 1 at 1.55 Å)", "O1": "1 P at 1.50 Å and 1 Cr at 1.93 Å (P–O–Cr 154°)", "O2": "1 P at 1.55 Å, 1 Ti at 2.04 Å and 1 Mn at 2.25 Å", "O3": "1 P at 1.54 Å and 1 Ti at 1.87 Å (P–O–Ti 155°)", "O4": "1 P at 1.54 Å, 1 Cr at 2.00 Å and 1 Mn at 2.21 Å"}, "shortest_distances_of_other_pairs_Å": {"Mn–Cr": 2.94, "Mn–Ti": 3.07}, "lowest_mixture_of_other_formulas": [{"formula": "MnTi4(PO4)6", "space_group": "R-3", "share_of_atoms": 0.486, "formation_energy_eV_per_atom": -2.8, "structure_is_from": "the Materials Project"}, {"formula": "CrPO4", "space_group": "Imma", "share_of_atoms": 0.25, "formation_energy_eV_per_atom": -2.47, "structure_is_from": "the Materials Project"}, {"formula": "Mn2P2O7", "space_group": "C2/m", "share_of_atoms": 0.229, "formation_energy_eV_per_atom": -2.459}, {"formula": "Cr2O3", "space_group": "R-3c", "share_of_atoms": 0.035, "formation_energy_eV_per_atom": -2.375, "structure_is_from": "the Materials Project"}], "energy_above_that_mixture_meV_per_atom": -5}, "structure": {"cell": {"a": 8.532, "c": 20.923}, "sites": [["Mn", "6a", 0, 0, 0.0009], ["Cr", "6a", 0, 0, 0.1414], ["Ti", "6a", 0, 0, 0.3543], ["P", "18b", 0.0002, 0.2917, 0.248], ["O", "18b", 0.0002, 0.1943, 0.1883], ["O", "18b", 0.0238, 0.1857, 0.9207], ["O", "18b", 0.1444, 0.4774, 0.9755], ["O", "18b", 0.1666, 0.4828, 0.2449]], "relaxed_in": "r²SCAN+U (U = 1.7 eV on Mn, 1 eV on Cr and 1.4 eV on Ti)", "before_relaxation": {"source": "a calculated one from the Materials Project", "space_group": "R3c", "cell": {"a": 8.619, "c": 21.204}, "sites": [["Mn", "6a", 0, 0, 0], ["Cr", "6a", 0, 0, 0.1417], ["Ti", "6a", 0, 0, 0.3539], ["P", "18b", 0.0011, 0.2919, 0.2481], ["O", "18b", 0.0035, 0.1962, 0.1889], ["O", "18b", 0.0219, 0.1857, 0.9202], ["O", "18b", 0.1459, 0.4761, 0.9755], ["O", "18b", 0.1688, 0.4814, 0.2449]]}}, "notes_on_the_results": {"notes": ["Through its 6 O, Mn shares faces with 1 Cr and 1 Ti, and corners with 6 P. Through its 6 O, Cr shares a face with 1 Mn, and corners with 6 P. Through its 6 O, Ti shares a face with 1 Mn, and corners with 6 P. Through its 4 O, P shares corners with 2 Mn, 2 Cr and 2 Ti.", "The magnetic order is undecided, since the lowest states are too close to rank with confidence.", "The gap depends on the order: in r²SCAN+U and on the same k-points, another state, with opposed spins and no net moment, has a gap that is 0.07 eV wider.", "Occupations of the d shells' natural orbitals, out of 1 for each spin, with U = 1 eV on Cr and 1.7 eV on Mn and 1.4 eV on Ti: Mn, majority 1.00 × 2, 0.99 × 3 and minority 0.07 × 2, 0.02 × 3; Cr, majority 0.98, 0.97 × 2, 0.27 × 2 and minority 0.22 × 2, 0.09 × 2, 0.08; Ti, 0.27 × 2, 0.17 × 2, 0.15 in both spins.", "The band gap is direct, at the zone-boundary point k = (0, 0.5, 1). Both edges of the gap belong to the minority spin. The conduction bands are as low at Γ, to within 0.01 eV. Here k is in the reciprocal axes of the conventional cell."]}, "run_times": {"relaxation_and_ground_state": ["The learned potential PET-OMat, first guess at the structure, which DFT may not use (36 atoms): 17 s on 4 vCPUs (AMD EPYC).", "r²SCAN+U single point, 3 runs (36 atoms, 3×3×3 k-mesh, spin-polarised): from 31 s (light settings) to 41 s on 4 vCPUs (AMD EPYC), summing to 1.8 min.", "r²SCAN+U single point, 16 runs (spin-polarised): from 13 s (36 atoms, 32 k-points, light settings) to 3.3 min (72 atoms, 64 k-points) on 16 vCPUs, summing to 12 min.", "r²SCAN+U relaxation, 4 runs (spin-polarised): from 29 s (36 atoms, 3×3×3 k-mesh, 6 steps) to 83 s (72 atoms, 12 k-points, 7 steps) on 16 vCPUs, summing to 3.7 min.", "r²SCAN+U single point with band energies, 2 runs (36 atoms, 128 k-points, spin-polarised): 48 s (bands at 20 k-points) and 72 s (bands at 35 k-points) on 16 vCPUs (AMD EPYC).", "Together these used 4.8 vCPU-hours."]}}